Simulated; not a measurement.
{"formula": "Cu3SbSe3", "space_group": "Pnma", "property": "relaxed structure and ground state", "method": {"name": "LAK", "program": "VASP 6.6.1", "in_general": "The crystal is relaxed with density functional theory in VASP, a plane-wave PAW code, using LAK, a meta-GGA functional, with spin. DFT starts from a learned potential's guess (PET-MAD or PET-OMat) where that lies near the starting structure, and from the starting structure too where the guess goes far. A few collinear magnetic orders are tried wherever a moment survives, and the relaxation keeps the starting symmetry unless such an order lowers it. All this is at 0 K, for perfectly ordered crystals, without zero-point energy, spin–orbit coupling, a Hubbard U or long-range dispersion forces. VASP gives the energies, forces and stresses, and our own optimiser moves the atoms and the cell, with the stress corrected for the finite cutoff."}, "values": {"volume_Å3_per_atom": 22.55, "density_g_per_cm3": 5.78, "formation_energy_eV_per_atom": -0.198, "band_gap_eV": 0.95, "least_direct_gap_eV": 1.05, "magnetic_order": "none"}, "structure": {"cell": {"a": 8.127, "b": 10.742, "c": 7.233}, "sites": [["Cu", "4c", 0.1972, 0.25, 0.0687], ["Cu", "8d", 0.0961, 0.0427, 0.2507], ["Sb", "4c", 0.2403, 0.25, 0.6083], ["Se", "4c", 0.0083, 0.25, 0.3518], ["Se", "8d", 0.1591, 0.0686, 0.8394]], "relaxed_in": "LAK", "starting_structure": "a measured one from the Crystallography Open Database", "before_relaxation": {"space_group": "Pnma", "cell": {"a": 7.986, "b": 10.614, "c": 6.837}, "sites": [["Cu", "4c", 0.1912, 0.25, 0.0691], ["Cu", "8d", 0.0913, 0.0427, 0.2554], ["Sb", "4c", 0.2511, 0.25, 0.6115], ["Se", "4c", 0.006, 0.25, 0.3643], ["Se", "8d", 0.1611, 0.0658, 0.8447]]}}, "measured": ["Measured at an unlisted temperature: a = 7.986 Å, b = 10.614 Å and c = 6.837 Å (Pfitzner, Zeitschrift für anorganische und allgemeine Chemie 621, 685, 1995; COD 1536567). The relaxed volume is 9.0% larger. In the measured cell, the relaxed fractional coordinates put every atom within 0.09 Å of its measured place."], "notes_on_the_results": {"notes": ["Relaxed Cu₃SbSe₃: space group Pnma, 28 atoms in the primitive cell, 22.55 Å³ per atom, 5.78 g/cm³", "Neighbours: Cu1 has 4 Se (1 at 2.56, 2 at 2.58 and 1 at 2.59 Å) and 2 Cu at 2.71 Å [CuSe₄ tetrahedron, angles 98 to 116°]. Cu2 has 4 Se (3 at 2.41 to 2.48 and 1 at 3.03 Å) and 1 Cu at 2.71 Å [CuSe₄, with angles of 86 to 128°]. Sb has 3 Se (1 at 2.64 and 2 at 2.65 Å) [SbSe₃ trigonal pyramid]. Se1 has 4 Cu (2 at 2.45, 1 at 2.56 and 1 at 2.59 Å) and 1 Sb at 2.64 Å. Se2 has 4 Cu (3 at 2.41 to 2.58 and 1 at 3.03 Å) and 1 Sb at 2.65 Å. The shortest Cu–Sb distance is 3.35 Å.", "DFT ends in this structure both from the starting structure and from a learned potential's guess.", "Formation energy: −0.198 eV per atom, from fcc Cu (space group Fm-3m), rhombohedral Sb (space group R-3m) and trigonal Se (space group P3_121).", "Magnetism: no moments survive from a start with parallel spins.", "Band gap (LAK): 0.95 eV, indirect, from Γ to a point near k = (0.17, 0.5, 0.5). The least direct gap is 1.05 eV, at Γ. Here k is in the reciprocal axes of the conventional cell."]}, "run_times": {"this_calculation": ["The learned potential PET-MAD, first guess at the structure, which DFT may not use (28 atoms): 16 s on 4 vCPUs (AMD EPYC).", "VASP, LAK single point, 2 runs (28 atoms, 12 k-points, spin-polarised, light settings): 24 to 28 min each on 4 vCPUs (Intel Xeon).", "VASP, LAK single point, 2 runs (28 atoms): 14 min (36 k-points) and 17 min (32 k-points) on 16 vCPUs (AMD EPYC).", "The learned potential PET-OMat, finite-difference Hessian to precondition DFT's relaxation, 3 runs (28 atoms): 10 to 13 s each on 4 vCPUs (Intel Xeon), summing to 35 s.", "VASP, LAK relaxation, 3 runs (28 atoms): from 56 min (8 k-points, 14 steps) to 2.4 h (24 k-points, 20 steps) on 16 vCPUs (AMD EPYC), summing to 4.7 h.", "VASP, LAK single point with band energies (28 atoms, 24 k-points, bands at 102 k-points): 84 min on 16 vCPUs (AMD EPYC).", "Together these used 109 vCPU-hours."]}}